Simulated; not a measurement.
{"formula": "TiV4Mo3", "space_group": "P4/mmm", "property": "Bader charges", "method": {"name": "r²SCAN, with Bader's analysis of the density", "program": "our DFT code", "known_error": "In our tests on over 100 crystals, our DFT code's and VASP's mean charges of an element differed by 0.01 e in the median, and by about 0.3 e at most, in perchlorates, where our DFT code's match a calculation with all the electrons."}, "notes": ["Sites are numbered by element in the order of the structure's list, and are given only where an element's atoms differ by 0.05 e or more.", "A Bader charge is not an oxidation state: in a salt it's usually smaller, and in an alloy it also counts how the atoms share the space.", "Our own script averages the atoms' charges, and gives any maximum of the density on a bond between two like atoms of a non-metal or metalloid to those atoms.", "Electrons between the atoms, as in an electride, count as an atom's unless the density has a maximum there."], "caution": "The crystal's structure or ground state is in some doubt; see the notes after the results.", "values": {"mean_charges_e": {"Ti": 0.98, "V": 0.45, "Mo": -0.92}, "charges_of_unlike_sites_e": {"Mo1": -0.92, "Mo2": -1.21, "Mo3": -0.64}, "mean_basin_volumes_Å3": {"Ti": 11.0, "V": 11.9, "Mo": 19.2}}, "structure": {"cell": {"a": 4.347, "c": 6.152}, "sites": [["Ti", "1a", 0, 0, 0], ["V", "4i", 0, 0.5, 0.2565], ["Mo", "1b", 0, 0, 0.5], ["Mo", "1c", 0.5, 0.5, 0], ["Mo", "1d", 0.5, 0.5, 0.5]], "relaxed_in": "r²SCAN", "starting_structure": "a calculated one from the Alexandria database"}, "ground_state": {"method": "r²SCAN", "program": "our DFT code", "energy_above_hull_meV_per_atom": 36, "magnetic_order": "ferromagnetic"}, "notes_on_the_results": {"notes": ["The remaining notes are on the crystal's structure and ground state.", "DFT often gives a metal weak moments that the real one lacks, so this one's may not be real."]}, "run_times": {"this_property": ["Our DFT code, r²SCAN single point with Bader charges (8 atoms, 720 k-points, spin-polarised): 76 s on 4 vCPUs (AMD EPYC)."]}}